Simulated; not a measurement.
{"formula": "Sc11Sb3O24", "space_group": "P1", "property": "relaxed structure and formation energy", "method": {"name": "r²SCAN", "program": "dft", "known_error": "On oxides and halides in our tests, it missed measured formation enthalpies by 0.07 eV per atom and volumes by 1% on average. Its competing phases and elements may have used any of our builds. Put on one zero, their energies agreed within 0.13 meV per atom in nine of ten, but about one magnetic run in fifty ended in another state."}, "notes": ["A learned potential took the relaxation's first steps, and DFT finished it. No distortion of lower symmetry was looked for, except any that an order of spins or orbitals brings, so the crystal may be unstable against one.", "The values with spin–orbit coupling rest on a further run, with no atom moved. All the others leave it out.", "The hull is built from a list of measured and predicted phases of these elements, in the same method. Most of those were relaxed by a learned potential and then loosely by DFT, which in a few left the potential's cell as it was.", "In our tests the cohesive energies of 22 transition metals missed by 0.4 eV per atom on average, and a compound carries its elements' errors in proportion.", "A label such as Sc1 counts that element's sites, in the structure's order.", "The formation energy is relative to hcp Sc (ferromagnetic in r²SCAN, unlike the real metal; the moments lower that metal by about 40 meV per Sc atom), rhombohedral Sb and O₂ molecules.", "Our list of phases has no other structure of this formula, so none was compared.", "The gap in r²SCAN is typically 20 to 30% too narrow, by our tests."], "structure": {"cell": {"a": 7.86, "b": 7.888, "c": 7.935, "alpha": 71.56, "beta": 72.62, "gamma": 72.35}, "sites": [["Sc", "1a", 0, 0, 0], ["Sc", "1a", 0.0212, 0.7953, 0.6691], ["Sc", "1a", 0.1818, 0.3536, 0.8816], ["Sc", "1a", 0.218, 0.1567, 0.5544], ["Sc", "1a", 0.3196, 0.9736, 0.214], ["Sc", "1a", 0.5068, 0.5031, 0.4774], ["Sc", "1a", 0.5388, 0.287, 0.1694], ["Sc", "1a", 0.6856, 0.8661, 0.377], ["Sc", "1a", 0.7216, 0.6536, 0.0587], ["Sc", "1a", 0.8344, 0.4632, 0.6965], ["Sc", "1a", 0.895, 0.1862, 0.3487], ["Sb", "1a", 0.1105, 0.583, 0.2764], ["Sb", "1a", 0.4028, 0.6781, 0.8335], ["Sb", "1a", 0.6076, 0.0784, 0.7726], ["O", "1a", 0.0234, 0.3567, 0.4059], ["O", "1a", 0.0244, 0.2385, 0.7824], ["O", "1a", 0.1006, 0.1696, 0.1088], ["O", "1a", 0.1154, 0.9936, 0.4566], ["O", "1a", 0.1883, 0.8123, 0.1583], ["O", "1a", 0.2029, 0.8896, 0.781], ["O", "1a", 0.2497, 0.5113, 0.0394], ["O", "1a", 0.2905, 0.581, 0.6917], ["O", "1a", 0.3346, 0.4387, 0.3627], ["O", "1a", 0.3819, 0.2088, 0.6888], ["O", "1a", 0.4405, 0.0706, 0.364], ["O", "1a", 0.4739, 0.1585, 0.9992], ["O", "1a", 0.5187, 0.8399, 0.9004], ["O", "1a", 0.5278, 0.7498, 0.2784], ["O", "1a", 0.5973, 0.6721, 0.6063], ["O", "1a", 0.6058, 0.4923, 0.9364], ["O", "1a", 0.6953, 0.3051, 0.6351], ["O", "1a", 0.6965, 0.4086, 0.2594], ["O", "1a", 0.7481, 0.9874, 0.5529], ["O", "1a", 0.7803, 0.0863, 0.1882], ["O", "1a", 0.8282, 0.9356, 0.8676], ["O", "1a", 0.8881, 0.7168, 0.1847], ["O", "1a", 0.9379, 0.5627, 0.8614], ["O", "1a", 0.9737, 0.6612, 0.503]], "relaxed_in": "r²SCAN", "before_relaxation": {"source": "a guess, made by putting other elements into another crystal's structure, and relaxing or resizing it with learned potentials", "space_group": "P1", "cell": {"a": 7.866, "b": 7.888, "c": 7.932, "alpha": 71.52, "beta": 72.52, "gamma": 72.38}, "sites": [["Sc", "1a", 0, 0, 0], ["Sc", "1a", 0.0229, 0.7945, 0.6684], ["Sc", "1a", 0.1836, 0.3534, 0.881], ["Sc", "1a", 0.2185, 0.1556, 0.5542], ["Sc", "1a", 0.3199, 0.9737, 0.2124], ["Sc", "1a", 0.5079, 0.5039, 0.4762], ["Sc", "1a", 0.5388, 0.288, 0.168], ["Sc", "1a", 0.6852, 0.8669, 0.3759], ["Sc", "1a", 0.7231, 0.6542, 0.0574], ["Sc", "1a", 0.8353, 0.4626, 0.6957], ["Sc", "1a", 0.895, 0.1868, 0.3481], ["Sb", "1a", 0.1115, 0.5828, 0.2757], ["Sb", "1a", 0.4038, 0.679, 0.8318], ["Sb", "1a", 0.6082, 0.0783, 0.7714], ["O", "1a", 0.0235, 0.3569, 0.4061], ["O", "1a", 0.025, 0.2378, 0.782], ["O", "1a", 0.1006, 0.1697, 0.1082], ["O", "1a", 0.1162, 0.9937, 0.4552], ["O", "1a", 0.19, 0.8121, 0.1563], ["O", "1a", 0.2025, 0.8905, 0.7803], ["O", "1a", 0.2519, 0.5095, 0.0389], ["O", "1a", 0.291, 0.5821, 0.6893], ["O", "1a", 0.3359, 0.4387, 0.3614], ["O", "1a", 0.3828, 0.2098, 0.6866], ["O", "1a", 0.4411, 0.0705, 0.3632], ["O", "1a", 0.4727, 0.1604, 0.9974], ["O", "1a", 0.5184, 0.8409, 0.9001], ["O", "1a", 0.5285, 0.7502, 0.277], ["O", "1a", 0.5993, 0.6715, 0.6041], ["O", "1a", 0.6079, 0.4927, 0.9345], ["O", "1a", 0.6971, 0.3048, 0.6326], ["O", "1a", 0.6979, 0.4094, 0.2575], ["O", "1a", 0.7495, 0.9866, 0.5517], ["O", "1a", 0.7797, 0.0879, 0.1866], ["O", "1a", 0.8278, 0.9338, 0.8681], ["O", "1a", 0.8891, 0.718, 0.1839], ["O", "1a", 0.9405, 0.5618, 0.8613], ["O", "1a", 0.975, 0.661, 0.5028]]}}, "values": {"formation_energy_eV_per_atom": -3.249, "energy_above_hull_meV_per_atom": 0, "cohesive_energy_eV_per_atom": 6.41, "band_gap_eV": 3.65, "gap_is_direct": true, "least_direct_gap_eV": 3.65, "density_g_per_cm3": 4.77, "volume_Å3_per_atom": 11.4, "magnetic_order": "none", "formation_energy_with_spin_orbit_eV_per_atom": -3.246, "band_gap_with_spin_orbit_eV": 3.65, "least_direct_gap_with_spin_orbit_eV": 3.65, "dimensions_of_bonding": 3, "is_polar": true, "nearest_neighbours_Å": {"Sb–O": 1.94, "Sc–O": 2.0}, "neighbours": {"Sc1, Sc3, Sc6, Sc7, Sc8, Sc10 and Sc11": "7 O (6 at 2.00 to 2.28 and 1 at 2.50 to 2.68 Å)", "Sc2, Sc4 and Sc9": "7 O at 2.03 to 2.52 Å", "Sc5": "7 O (6 at 2.06 to 2.18 and 1 at 2.84 Å)", "Sb1 and Sb3": "6 O at 1.94 to 2.06 Å [SbO₆ octahedron, angles 83 to 98°]", "Sb2": "6 O at 1.95 to 2.07 Å", "O1, O9, O10, O12, O17, O19, O21, O22 and O24": "1 Sb at 1.95 to 1.98 Å and 3 Sc (2 at 2.09 to 2.21 and 1 at 2.47 to 2.66 Å)", "O2, O3, O4, O11, O14, O18 and O20": "4 Sc at 2.00 to 2.22 Å", "O5": "1 Sb at 1.94 Å and 2 Sc at 2.07 and 2.14 Å", "O6, O8, O15 and O16": "1 Sb at 1.95 to 2.04 Å and 3 Sc at 2.06 to 2.32 Å", "O7 and O13": "2 Sb at 2.03 to 2.07 Å and 2 Sc (1 at 2.21 to 2.28 and 1 at 2.68 to 2.84 Å)", "O23": "4 Sc at 2.06 to 2.16 Å"}, "shortest_distances_of_other_pairs_Å": {"Sc–Sc": 3.23, "Sc–Sb": 3.31, "Sb–Sb": 3.57}, "lowest_mixture_of_other_formulas": [{"formula": "Sc2O3", "space_group": "Ia-3", "share_of_atoms": 0.526, "formation_energy_eV_per_atom": -3.857, "structure_is_from": "the Materials Project"}, {"formula": "ScSbO4", "space_group": "P2_1/c", "share_of_atoms": 0.474, "formation_energy_eV_per_atom": -2.556, "structure_is_from": "OQMD"}], "energy_above_that_mixture_meV_per_atom": -8}, "notes_on_the_results": {"notes": ["Through its 7 O, each Sc shares edges with 7 to 8 Sc and 1 to 2 Sb, and corners with 1 to 2 Sc and 1 to 2 Sb. Through its 6 O, Sb1 shares edges with 5 Sc, and corners with 6 Sc and 1 Sb (Sb–O–Sb 121°). Through its 6 O, Sb2 shares edges with 6 Sc, and corners with 4 Sc and 2 Sb (Sb–O–Sb 121 to 136°). Through its 6 O, Sb3 shares edges with 6 Sc, and corners with 5 Sc and 1 Sb (Sb–O–Sb 136°).", "The relaxed crystal is itself among the listed phases, one built by analogy with a form of Sc₁₁Nb₃O₂₄.", "No moments survive from a start with parallel spins.", "The band gap is direct, at Γ."]}, "run_times": {"relaxation_and_ground_state": ["The learned potential PET-MAD, first guess at the structure, which DFT may not use (38 atoms): 24 s on 4 vCPUs (AMD EPYC).", "r²SCAN single point, 3 runs (38 atoms): from 13 s (3×3×3 k-mesh) to 39 s (96 k-points) on 16 vCPUs (AMD EPYC), summing to 77 s.", "r²SCAN relaxation (38 atoms, 3×3×3 k-mesh, 5 steps): 29 s on 16 vCPUs (AMD EPYC).", "r²SCAN single point with band energies, 2 runs (38 atoms, 3×3×3 k-mesh): 40 s (bands at 46 k-points) and 69 s (bands at 124 k-points) on 16 vCPUs (AMD EPYC).", "r²SCAN+SOC single point with band energies (38 atoms, 3×3×3 k-mesh, bands at 13 k-points): 63 s on 16 vCPUs (AMD EPYC).", "Together these used 76 vCPU-minutes."]}}